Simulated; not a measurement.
{"formula": "Ca2FeNi3Ge4", "space_group": "P-4m2", "property": "magnetocrystalline anisotropy and orbital moments", "method": {"name": "r²SCAN with spin–orbit coupling, in the projected form, by second variation, summed by tetrahedra", "program": "dft", "known_error": "On 20 ferromagnetic metals in our tests, given their measured structures and orders, it had the measured easy direction for 16 and the anisotropy constant within a factor of two for 10, but another order can reverse its sign. r²SCAN has no unique form for spins that can tilt. On 60 random magnets with small cells, in the DFT code but with smearing, older PAW data and coarser k-meshes, the spin–orbit part in its multicollinear form, which we trust less, differed from the projected form's by a median of 21%, and had the other sign for 6. In the projected form, second variation came within 10% of self-consistent runs for 56 of the 58 of those that had both."}, "notes": ["In the calculated order, spins are opposed in half of the Fe–Fe pairs at 4.04 Å and in all at 5.71 Å. The real crystal's pattern can be another.", "The anisotropy is for 0 K, and includes the dipolar energy. We haven't tested the orbital moments against measurements.", "An element's sites are numbered as they come in the structure.", "The remaining notes are on the crystal's structure and ground state.", "r²SCAN puts the magnetic metals Cr, Fe and Co too low in energy beside many of their compounds, so one that has been made can seem unstable, most of all where that element is among its competing phases.", "r²SCAN can give a metal moments that are too large, or that the real one lacks, and can choose the wrong order."], "caution": "The crystal's structure or ground state is in some doubt; see the notes after the results.", "structure": {"cell": {"a": 4.037, "c": 10.019}, "sites": [["Ca", "2g", 0, 0.5, 0.2543], ["Fe", "1a", 0, 0, 0], ["Ni", "1b", 0.5, 0.5, 0], ["Ni", "2g", 0, 0.5, 0.6263], ["Ge", "1c", 0.5, 0.5, 0.5], ["Ge", "1d", 0, 0, 0.5], ["Ge", "2g", 0, 0.5, 0.866]], "relaxed_in": "r²SCAN", "starting_structure": "a calculated one from the Alexandria database"}, "values": {"anisotropy_constant_MJ_per_m3": -0.42, "anisotropy_energy_meV_per_magnetic_atom": -0.43, "easy_plane_at_right_angles_to": "c", "direction_is_clear_of_the_k_point_error": true, "orbital_moments_μB": {"spins along c": {"Fe": 0.048, "Ni2": 0.002}, "spins along b": {"Fe": 0.07, "Ni2": 0.003}}}, "ground_state": {"method": "r²SCAN", "program": "dft", "energy_above_hull_meV_per_atom": 49, "magnetic_order": "antiferromagnetic"}, "notes_on_the_results": {"notes": ["Spin–orbit coupling is added to the collinear state by second variation. In r²SCAN the spin moments within atomic spheres are Fe ±2.62; Ni2 ±0.05 and 0.00; Ge3 ±0.07 and 0.00 μB.", "The spins lie in the plane at right angles to c. Along c they cost 0.43 meV per magnetic atom more, so K = −0.42 MJ/m³, to within about 0.01 from the k-points and how they are summed. Within the plane, b is easier than a by 0.06 meV per magnetic atom. The order has less symmetry than the crystal, and this is for the domain whose spins are reversed by the shortest step along b and kept by that along a.", "In meV per magnetic atom, the energy along b less that along c is made of −0.44 from spin–orbit coupling in second variation with smearing, −0.01 from removing the smearing and +0.02 from the dipolar fields between the atoms (without a sample's shape). Half the change in each element's spin–orbit energy is Ca −0.01, Fe −0.31, Ni −0.04, Ge −0.07. That splits what two elements cause together equally between them, and would add up to the first part if second order were exact.", "Orbital moments are means over a site's atoms, projected on orthogonalised (Löwdin) atomic orbitals, in second variation, and positive where parallel to the atom's spin.", "The dipolar part is summed over the spin density of the run without spin–orbit coupling. It leaves out each atom's field on itself, taking an atom to be all the points that lie nearest to it.", "In its projected form, r²SCAN sees the spin density only along the direction that is being tested, so a tilt of the spins away from that direction has no exchange field.", "The finest k-mesh has 1,296 points. The directions' energies are summed on it by tetrahedra, which have no smearing but converge more slowly with the k-mesh. The density, the spin and orbital moments and the elements' shares have a Gaussian smearing of 0.1 eV. The PAW data and the cutoff, of 561 eV, are the defaults of the DFT code.", "The remaining notes are on the crystal's structure and ground state.", "In its magnetic order, a distortion strains the crystal by up to 0.4% and shifts atoms by up to 0.02 Å, which is averaged out in the structure that is given."]}, "run_times": {"this_property": ["r²SCAN single point (20 atoms, 162 k-points, spin-polarised): 66 s on 8 vCPUs (Intel Xeon).", "NumPy and SciPy, dipolar sum over the spin density: 11 s on 8 vCPUs (Intel Xeon).", "r²SCAN single point with force-theorem magnetic anisotropy, continued from the converged state (20 atoms, 162 k-points, 1,296-point k-mesh for the non-self-consistent bands, spin-polarised): 35 min on 8 vCPUs (Intel Xeon).", "Together these used 4.8 vCPU-hours."]}}